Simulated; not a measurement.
{"formula": "C26H24Cl2N8NiO10S2", "space_group": "P-1", "property": "band gap", "method": {"name": "HSE06, without phonons or spin–orbit coupling", "program": "dft", "known_error": "In our tests on 44 magnetic insulators of 3d metals, HSE06 missed the measured gap, mostly an edge of absorption, by 0.7 eV on average, and was usually too wide."}, "notes": ["The least direct gap is taken within one spin.", "Excitations within a partly filled d shell can absorb light far below this gap.", "Coordinates of k are in the reciprocal axes of the conventional cell.", "The remaining notes are on the crystal's structure and ground state.", "r²SCAN+rVV10 can choose the wrong magnetic order, or give one to a crystal that really has none."], "caution": "The crystal's structure or ground state is in some doubt; see the notes after the results.", "values": {"band_gap_eV": 3.5, "gap_type": "between opposite spins", "valence_top_at": "zone-boundary point k = (0.5, 0, −0.5)", "conduction_bottom_at": "zone-boundary point k = (0, 0.5, 0.5)", "least_direct_gap_eV": 3.53, "least_direct_gap_at": "zone-boundary point k = (0.5, 0, −0.5)"}, "structure": {"cell": {"a": 8.751, "b": 9.424, "c": 9.42, "alpha": 87.94, "beta": 89.49, "gamma": 73.51}, "sites": [["Ni", "1a", 0, 0, 0], ["C", "2i", 0.0238, 0.7482, 0.5361], ["C", "2i", 0.0314, 0.4633, 0.2851], ["C", "2i", 0.0687, 0.5708, 0.186], ["C", "2i", 0.1154, 0.5063, 0.6462], ["C", "2i", 0.119, 0.2329, 0.3906], ["C", "2i", 0.143, 0.6154, 0.555], ["C", "2i", 0.1734, 0.6952, 0.0031], ["C", "2i", 0.2348, 0.9645, 0.7469], ["C", "2i", 0.2464, 0.7558, 0.8861], ["C", "2i", 0.3046, 0.0808, 0.0701], ["C", "2i", 0.3619, 0.8867, 0.6648], ["C", "2i", 0.375, 0.6715, 0.8106], ["C", "2i", 0.4338, 0.7382, 0.6973], ["O", "2i", 0.1701, 0.0414, 0.1294], ["O", "2i", 0.2919, 0.8228, 0.3211], ["O", "2i", 0.4382, 0.1839, 0.6419], ["O", "2i", 0.4845, 0.595, 0.3717], ["O", "2i", 0.4883, 0.7192, 0.1488], ["N", "2i", 0.0075, 0.2881, 0.8246], ["N", "2i", 0.0533, 0.7822, 0.0722], ["N", "2i", 0.147, 0.3356, 0.3018], ["N", "2i", 0.177, 0.901, 0.8556], ["H", "2i", 0.042, 0.835, 0.4653], ["H", "2i", 0.1787, 0.0818, 0.7273], ["H", "2i", 0.2039, 0.4006, 0.6641], ["H", "2i", 0.2149, 0.1306, 0.4034], ["H", "2i", 0.2114, 0.9603, 0.1998], ["H", "2i", 0.2559, 0.5969, 0.5001], ["H", "2i", 0.2616, 0.1651, 0.9863], ["H", "2i", 0.3622, 0.1264, 0.1522], ["H", "2i", 0.3889, -0.0159, 0.0259], ["H", "2i", 0.404, 0.943, 0.5775], ["H", "2i", 0.4259, 0.5551, 0.8381], ["H", "2i", 0.4671, 0.3252, 0.3645], ["S", "2i", 0.2237, 0.515, 0.0657], ["Cl", "2i", 0.4587, 0.7374, 0.2996]], "relaxed_in": "r²SCAN+rVV10", "starting_structure": "a measured one from the Crystallography Open Database"}, "ground_state": {"method": "r²SCAN+rVV10", "program": "dft", "energy_above_hull_meV_per_atom": 486, "band_gap_eV": 2.12, "magnetic_order": "ferromagnetic", "kind_of_order_is_decided_in_this_method": false}, "notes_on_the_results": {"notes": ["The valence top is in the minority spin, and the conduction bottom in the other.", "The remaining notes are on the crystal's structure and ground state.", "The magnetic order is undecided, since the lowest states are too close to rank with confidence. The spins lie 8.8 Å or more apart and hardly couple, so they would be paramagnetic at all but the lowest temperatures."]}, "run_times": {"this_property": ["HSE06 single point with band energies (73 atoms, 12 k-points, bands at 7 k-points, spin-polarised): 2.0 min on 32 vCPUs (Intel Xeon)."]}}